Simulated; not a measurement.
{"formula": "LiAcO2", "space_group": "Cmcm", "property": "band gap", "method": {"name": "HSE06, without phonons or spin–orbit coupling, but for the values that name the coupling", "program": "dft", "known_error": "In our tests on crystals other than halides to which it gave 4 to 6 eV, HSE06 missed 14 measured band gaps by 0.4 eV on average, nearly always too narrow, and 28 edges of absorption by as much, either way."}, "notes": ["The change that spin–orbit coupling makes to the gap is from HSE06 made self-consistent with it.", "Coordinates of k are in the reciprocal axes of the conventional cell."], "values": {"band_gap_eV": 4.02, "gap_type": "indirect", "valence_top_at": "zone-boundary point k = (0.5, 0.5, 0)", "conduction_bottom_at": "zone-boundary point k = (0, 1, 0)", "least_direct_gap_eV": 4.19, "least_direct_gap_at": "zone-boundary point k = (0, 1, 0)", "band_gap_with_spin_orbit_eV": 3.91, "least_direct_gap_with_spin_orbit_eV": 4.16}, "structure": {"cell": {"a": 3.53, "b": 11.077, "c": 5.58}, "sites": [["Li", "4c", 0, 0.1105, 0.25], ["Ac", "4c", 0, 0.3763, 0.25], ["O", "4a", 0, 0, 0], ["O", "4c", 0, 0.7092, 0.25]], "relaxed_in": "r²SCAN", "starting_structure": "a calculated one from the Alexandria database"}, "ground_state": {"method": "r²SCAN", "program": "dft", "energy_above_hull_meV_per_atom": 25, "band_gap_eV": 3.21, "band_gap_with_spin_orbit_eV": 3.12, "magnetic_order": "none"}, "run_times": {"this_property": ["HSE06 single point (8 atoms, 48 k-points): 8 s on 16 vCPUs (Intel Xeon).", "HSE06 single point with band energies (8 atoms, 45 k-points, bands at 2 k-points): 13 s on 16 vCPUs (Intel Xeon).", "HSE06+SOC single point with band energies (8 atoms, 45 k-points, bands at 2 k-points): 4.9 min on 32 vCPUs (Intel Xeon).", "Together these used 2.7 vCPU-hours."]}}